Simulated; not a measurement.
{"formula": "FeSb", "space_group": "P6_3/mmc", "property": "phonon-limited electrical resistivity", "method": {"name": "An attempt at harmonic phonons and their coupling to each spin's electrons by linear response in PBEsol, without spin–orbit coupling, and then at the Boltzmann equation with the spins held as they came out, whose result our own script scales to the converged plasma energies", "program": "dft"}, "notes": ["Magnons and disorder of the spins are left out. They add to the resistivity and mix the two spins' currents, the more so the nearer the ordering temperature is, which isn't calculated here.", "These numbers are for spins that are held in order, which can itself make directions differ. If the real crystal orders only below 300 K, or not at all, then at 300 K its current isn't polarised, and any disordered moments may scatter more than the phonons do.", "It's in PBEsol since we don't run r²SCAN's linear response on magnets.", "The remaining notes are on the crystal's structure and ground state.", "r²SCAN puts the magnetic metals Cr, Fe and Co too low in energy beside many of their compounds, so one that has been made can seem unstable, most of all where that element is among its competing phases.", "r²SCAN can give a metal moments that are too large, or that the real one lacks, and can choose the wrong order."], "caution": "Some of these results are doubtful; see the notes after them.", "values": {"resistivity_300K_microohm_cm": null}, "structure": {"cell": {"a": 4.087, "c": 5.107}, "sites": [["Fe", "2a", 0, 0, 0], ["Sb", "2c", "1/3", "2/3", 0.25]], "relaxed_in": "r²SCAN", "starting_structure": "a calculated one from the Materials Project"}, "ground_state": {"method": "r²SCAN", "program": "dft", "energy_above_hull_meV_per_atom": 90, "magnetic_order": "antiferromagnetic"}, "notes_on_the_results": {"notes": ["No value is given. PBEsol loses or turns 42% of its moments, so the response would be of another state than the ground state's. Either state may be the real one.", "The run's numbers follow all the same. They may be far off.", "The DFT code relaxed the crystal again in PBEsol, starting from the ground state's magnetic order, where its volume is 9.0% smaller. The moments within its atoms' spheres are 42% below the ground state's. Linear response gave its harmonic phonons and their coupling to each spin's electrons, on a mesh that stands for a supercell 13 Å wide.", "With the spins held as they came out, the Boltzmann equation gives a perfect crystal 42.5 μΩ cm from phonons at 300 K, as the inverse of its mean conductivity. Its principal values are 31.9, 39.9 and 70.3. The mean free path, weighted by the current, is 4.95 nm.", "Carriers, in PBEsol: those of each spin have a plasma energy of 1.99 eV and 0.30 states per eV per atom, with λ = 0.29 and λ_tr = 0.31. λ_tr counts each collision by how much it turns the current.", "The two spins conduct alike along every direction, so the current isn't polarised.", "By Drude's formula, the resistivity is scaled from the plasma energies on the Fermi surface's mesh to the converged ones. On half as many points along each axis of that mesh, it differs by up to 5%. For any spin that carries much of the current, the full mesh's density of states is within 3% of the converged one. The phonons' own mesh wasn't refined. At q = (0.25, 0.12, 0), q = (0.25, 0.12, 0.5), q = (0.25, −0.13, 0) and q = (0.25, −0.13, 0.5) in the reciprocal axes of the cell that is given, where a distortion would double the magnetic cell, the phonons are merely interpolated, so an instability there could be missed.", "The remaining notes are on the crystal's structure and ground state.", "In its magnetic order, a distortion strains the crystal by up to 1.1% and shifts atoms by up to 0.04 Å, which is averaged out in the structure that is given."], "on_the_method": {"known_error": "It leaves out magnons and disorder of the spins, and in our tests it gave 0.24 to 0.79 times the measured resistivities of seven magnets that are ordered at 300 K, and Fe's current a polarisation of 21%, against 77% measured in a film (arXiv:2412.20531). Those runs had passed the checks that this one failed."}}, "run_times": {"this_property": ["PBEsol single point (16 atoms, 36 k-points, spin-polarised): 12 s on 4 vCPUs (Intel Xeon).", "PBEsol single point (16 atoms, 320 k-points, spin-polarised): 16 s on 16 vCPUs (AMD EPYC).", "PBEsol relaxation (16 atoms, 144 k-points, spin-polarised, 5 steps): 13 s on 16 vCPUs (AMD EPYC).", "PBEsol DFPT electron–phonon coupling with its ground state and Boltzmann resistivity (16 atoms, 216 k-points, 8-point q-mesh, 4,096-point fine k- and q-mesh, spin-polarised): 4.8 h on 60 vCPUs (Intel Xeon).", "Together these used 285 vCPU-hours."]}}